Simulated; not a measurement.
{"formula": "TiFe2", "space_group": "P6_3/mmc", "property": "surface energy and work function", "of": {"face": "(1 0 -1 1)", "terminations": ["Ti, with 2 Fe at 0.54 Å beneath it as cut", "TiFe, with Fe at 0.36 Å beneath it as cut"]}, "method": {"name": "r²SCAN on a slab", "program": "dft", "known_error": "In our r²SCAN tests on four faces of Fe and Ni, work functions were 0.25 to 1.0 eV too low, and Fe's mean surface energy matched measurement; other magnets' are untested."}, "notes": ["The slab was started in the crystal's magnetic order, and no other was tried at the face.", "The surface stress is rough: in our test on one face of a metal, it went from 0.8 to 1.9 N/m with the mesh and the thickness.", "The moments are sizes, for each element's outermost atoms, however deep those lie. Each is within a sphere whose radius is about 0.4 of its atom's shortest bond, so a change in that bond at the face changes the value by that alone.", "The slab's two sides differ, so its energy and stress are their means, and any pair of numbers is in the order of the terminations.", "The slab is bare and stoichiometric. A learned potential (PET-OMat) chose its cut and starting positions, from which r²SCAN relaxed it, with its middle held. A reconstruction may have been missed, and no other thickness was tried.", "The remaining notes are on the crystal's structure and ground state.", "A real form can lie above another if it is made at high pressure or temperature. DFT can also misrank two forms, as r²SCAN puts rutile above anatase, and hcp Co above bcc.", "r²SCAN puts the magnetic metals Cr, Fe and Co too low in energy beside many of their compounds, so one that has been made can seem unstable, most of all where that element is among its competing phases.", "r²SCAN can give a metal moments that are too large, or that the real one lacks, and can choose the wrong order."], "structure": {"cell": {"a": 4.844, "c": 7.852}, "sites": [["Ti", "4f", "1/3", "2/3", 0.0604], ["Fe", "2a", 0, 0, 0], ["Fe", "6h", 0.8311, 0.6622, 0.25]], "relaxed_in": "r²SCAN", "starting_structure": "a measured one from the Crystallography Open Database", "slab": {"atoms": 36, "thickness_A": 11.1, "surface_cell": {"a": 4.84, "b": 9.23, "gamma": 74.8}}}, "values": {"mean_surface_energy_J_per_m2": 2.66, "work_function_eV": [4.02, 3.96], "mean_tensile_surface_stress_averaged_over_directions_N_per_m": 1.3, "outer_atoms_move_out_from_slab_middle_A": [{"Ti": -0.25}, {"Fe": 0.0, "Ti": -0.24}], "moment_within_spheres_of_topmost_atoms_μB": [{"Ti": 1.32, "Fe": 2.79}, {"Ti": 1.29, "Fe": 2.9}], "their_moment_within_spheres_in_the_crystal_μB": [{"Ti": 1.03, "Fe": 2.5}, {"Ti": 1.03, "Fe": 2.5}]}, "ground_state": {"method": "r²SCAN", "program": "dft", "energy_above_hull_meV_per_atom": 7, "magnetic_order": "ferrimagnetic"}, "notes_on_the_results": {"notes": ["The cut breaks 44.1 Ti–Fe (2.80 to 2.84 Å), 16.2 Fe–Fe (2.39 to 2.45 Å) and 7.0 Ti–Ti (2.95 to 2.98 Å) bonds per nm², for the two new faces together.", "Another cut of this face gives 2.71 J/m².", "The remaining notes are on the crystal's structure and ground state.", "The crystal lies 7 meV per atom above another structure of this formula, one built by analogy in space group Fd-3m."]}, "run_times": {"this_property": ["The learned potential PET-OMat, first guess at the structure, which DFT may not use (12 atoms): 11 s on 4 vCPUs (Intel Xeon).", "The learned potential PET-OMat, screening and relaxations of candidate slabs, 3 runs (at most 96 atoms): from 52 s (1 face) to 2.0 min (12 faces) on 16 vCPUs (Intel Xeon), summing to 4.0 min.", "r²SCAN relaxation in a fixed cell (36 atoms, 40 k-points, spin-polarised, cell with vacuum, 5 steps): 5 s on one H100 GPU.", "r²SCAN relaxation in a fixed cell, 5 runs (spin-polarised, cell with vacuum): from 43 s (24 atoms, 64 k-points, 4 steps) to 10 min (72 atoms, 24 k-points, 7 steps) on 16 vCPUs, summing to 18 min.", "r²SCAN single point, 11 runs (spin-polarised): from 9 s (12 atoms, 1,296 k-points) to 6.8 min (72 atoms, 48 k-points, cell with vacuum) on 16 vCPUs, summing to 26 min.", "Together these used 13 vCPU-hours and 5 s of an H100.", "These runs were for 6 cuts of its faces together."]}}